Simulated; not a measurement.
{"formula": "C19H16FeOS", "space_group": "P1", "property": "orbital make-up of the electronic states", "method": {"name": "r²SCAN+rVV10, with Löwdin's projections of the states", "program": "our DFT code", "known_error": "In our tests on 61 crystals, our DFT code and VASP agreed within 0.05 eV on a centre and 1 point on a share nine times in ten, but another choice of orbitals often changes a share by 10 to 60% of itself, and typically moves a centre by 0.1 eV, or by 0.3 for an early metal's d and 0.7 for a metal's p."}, "notes": ["Our DFT code projects the states on free atoms' orbitals, made orthogonal by Löwdin's method, and our own script averages over energy, so counts and shares are approximate.", "A shell's centre is the mean energy of the middle 80% of its filled states, over all its element's atoms, and its marks are the means around their 10% and 90% points. Its count includes its share of the bonds, so a formally empty shell has one too.", "What a shell has below the lowest energy that is counted, as in the 2s bands of N, O and F, is left out, so its count can be short.", "Energies are from the valence-band top, and states are counted down to −12 eV. A shell may have gaps between its marks, so its centre is a mean and needn't be a level. Weight in a distant band can pull a mark far out, and the centre too.", "The shares of the highest filled and the lowest empty state are means over any states that are degenerate with them. Those within 0.3 eV can differ, since a flatter band nearby can outweigh that state.", "The rest of the states lies in shells that aren't named, such as most elements' outer s, or in no orbital, as between the atoms. Most metals' empty p shells aren't projected on, so their neighbours' counts and shares take in part of that weight.", "The remaining notes are on the crystal's structure and ground state.", "In a crystal of molecules, the gap in r²SCAN+rVV10 was typically 35 to 45% narrower than by G₀W₀ in our tests."], "values": {"filled_shells": {"Fe 3d": {"electrons_per_atom": 6.7, "centre_eV": -0.62, "lower_mark_eV": -3.6, "upper_mark_eV": 0.0}, "H 1s": {"electrons_per_atom": 0.7, "centre_eV": -6.89, "lower_mark_eV": -9.9, "upper_mark_eV": -4.4}, "C 2p": {"electrons_per_atom": 2.8, "centre_eV": -5.51, "lower_mark_eV": -9.7, "upper_mark_eV": -1.8}, "O 2p": {"electrons_per_atom": 4.1, "centre_eV": -5.41, "lower_mark_eV": -8.9, "upper_mark_eV": -1.8}, "S 3p": {"electrons_per_atom": 3.8, "centre_eV": -4.3, "lower_mark_eV": -8.0, "upper_mark_eV": -1.4}}, "shares_within_0.3_eV_of_the_valence_band_top_percent": {"Fe 3d": 79, "C 2p": 19, "S 3p": 1, "the rest": 1}, "shares_within_0.3_eV_of_the_conduction_band_bottom_percent": {"C 2p": 76, "S 3p": 8, "Fe 3d": 7, "O 2p": 1, "H 1s": 1, "the rest": 6}, "shares_of_the_highest_filled_state_percent": {"Fe 3d": 77, "C 2p": 20, "S 3p": 1, "the rest": 1}, "shares_of_the_lowest_empty_state_percent": {"C 2p": 77, "S 3p": 8, "Fe 3d": 6, "O 2p": 1, "H 1s": 1, "the rest": 6}}, "structure": {"cell": {"a": 7.379, "b": 9.562, "c": 11.251, "alpha": 96.63, "beta": 103.26, "gamma": 109.25}, "sites": [["Fe", "1a", -0.0061, -0.0018, -0.0028], ["Fe", "1a", 0.287, 0.5421, 0.5981], ["H", "1a", 0.0506, 0.6987, 0.6554], ["H", "1a", 0.0943, 0.3533, 0.3637], ["H", "1a", 0.1308, 0.2775, 0.1582], ["H", "1a", 0.1517, 0.2773, 0.6859], ["H", "1a", 0.1372, 0.6497, 0.3925], ["H", "1a", 0.1661, 0.7332, 0.075], ["H", "1a", 0.1821, 0.9724, 0.6544], ["H", "1a", 0.2068, 0.6147, 0.181], ["H", "1a", 0.3113, 0.2043, 0.9357], ["H", "1a", 0.3328, 0.936, 0.9781], ["H", "1a", 0.4014, 0.7903, 0.1912], ["H", "1a", 0.4133, 0.7672, 0.8154], ["H", "1a", 0.4366, 0.3378, 0.4945], ["H", "1a", 0.4777, 0.1524, 0.1467], ["H", "1a", 0.5043, 0.8143, 0.5451], ["H", "1a", 0.4919, 0.603, 0.2744], ["H", "1a", 0.5446, 0.0653, 0.7514], ["H", "1a", 0.6268, 0.4131, 0.7109], ["H", "1a", 0.6144, 0.8509, 0.0247], ["H", "1a", 0.6913, 0.6228, 0.61], ["H", "1a", 0.7197, 0.8506, 0.7644], ["H", "1a", 0.7608, 0.5098, 0.3441], ["H", "1a", 0.7231, 0.8498, 0.4057], ["H", "1a", 0.7825, 0.1486, 0.6262], ["H", "1a", 0.7386, 0.15, 0.0233], ["H", "1a", 0.9218, 0.4234, 0.1946], ["H", "1a", 0.8941, 0.7776, 0.4918], ["H", "1a", 0.8789, 0.9509, 0.558], ["H", "1a", 0.8836, 0.3958, 0.5742], ["H", "1a", 0.9233, 0.7952, 0.1604], ["H", "1a", 0.933, 0.1524, 0.8086], ["H", "1a", 0.9677, 0.7188, 0.8716], ["C", "1a", 0.0089, 0.8376, 0.8693], ["C", "1a", 0.0272, 0.4574, 0.6423], ["C", "1a", 0.033, 0.1603, 0.1427], ["C", "1a", 0.0948, 0.0438, 0.1875], ["C", "1a", 0.1154, 0.6179, 0.6846], ["C", "1a", 0.1675, 0.395, 0.7001], ["C", "1a", 0.1913, 0.0945, 0.9033], ["C", "1a", 0.2025, 0.9529, 0.9251], ["C", "1a", 0.2056, 0.0048, 0.4714], ["C", "1a", 0.2273, 0.4494, 0.4153], ["C", "1a", 0.2498, 0.6054, 0.4313], ["C", "1a", 0.2762, 0.6939, 0.1273], ["C", "1a", 0.2816, 0.0081, 0.5972], ["C", "1a", 0.2942, 0.0704, 0.2699], ["C", "1a", 0.3087, 0.6546, 0.7687], ["C", "1a", 0.3374, 0.0542, 0.3982], ["C", "1a", 0.3422, 0.5172, 0.7795], ["C", "1a", 0.4092, 0.4409, 0.486], ["C", "1a", 0.4454, 0.6931, 0.5123], ["C", "1a", 0.4663, 0.127, 0.2362], ["C", "1a", 0.4869, 0.5678, 0.0811], ["C", "1a", 0.4889, 0.0611, 0.6525], ["C", "1a", 0.5165, 0.4962, 0.8582], ["C", "1a", 0.5437, 0.5914, 0.5462], ["C", "1a", 0.5448, 0.103, 0.457], ["C", "1a", 0.557, 0.5654, 0.2062], ["C", "1a", 0.5699, 0.5137, 0.9924], ["C", "1a", 0.6225, 0.1079, 0.5836], ["C", "1a", 0.637, 0.44, 0.8086], ["C", "1a", 0.7124, 0.5131, 0.2462], ["C", "1a", 0.7295, 0.4653, 0.0377], ["C", "1a", 0.7613, 0.9347, 0.0727], ["C", "1a", 0.8022, 0.4643, 0.1636], ["C", "1a", 0.8269, 0.0928, 0.0724], ["C", "1a", 0.8699, 0.8803, 0.4715], ["C", "1a", 0.8776, 0.9075, 0.8119], ["C", "1a", 0.9259, 0.9045, 0.1429], ["C", "1a", 0.9903, 0.0663, 0.8336], ["O", "1a", 0.0091, 0.9585, 0.4111], ["O", "1a", 0.3424, 0.6219, 0.037], ["S", "1a", 0.6812, 0.1602, 0.3531], ["S", "1a", 0.816, 0.4074, 0.9173]], "relaxed_in": "r²SCAN+rVV10", "starting_structure": "a measured one from the Crystallography Open Database"}, "ground_state": {"method": "r²SCAN+rVV10", "program": "our DFT code", "energy_above_hull_meV_per_atom": 226, "magnetic_order": "none"}, "run_times": {"this_property": ["Our DFT code, r²SCAN+rVV10 single point with density of states (76 atoms, 36 k-points, 378-point k-mesh for the density of states): 8.1 min on 16 vCPUs (AMD EPYC)."]}}